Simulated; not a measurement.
{"formula": "Ba3Sr2Pt", "space_group": "Immm", "property": "relaxed structure and formation energy", "method": {"name": "r²SCAN", "program": "dft", "known_error": "On alloys and other crystals with few anions or none in our tests, it missed measured formation enthalpies by 0.05 eV per atom and volumes by 1.5% on average. Its competing phases and elements may have used any of our builds. Put on one zero, their energies agreed within 0.13 meV per atom in nine of ten, but about one magnetic run in fifty ended in another state."}, "notes": ["A learned potential took the relaxation's first steps, and DFT finished it. No distortion of lower symmetry was looked for, except any that an order of spins or orbitals brings, so the crystal may be unstable against one.", "In our tests the cohesive energies of 22 transition metals missed by 0.4 eV per atom on average, and a compound carries its elements' errors in proportion.", "The states at the Fermi level are averaged over about 0.1 eV.", "A label such as Ba1 counts that element's sites, in the structure's order.", "Our list of phases has no other structure of this formula, so none was compared."], "caution": "Some of these results are doubtful; see the notes after them.", "structure": {"cell": {"a": 4.495, "b": 6.314, "c": 22.616}, "sites": [["Ba", "2a", 0, 0, 0], ["Ba", "4i", 0, 0, 0.4041], ["Sr", "4i", 0, 0, 0.2045], ["Pt", "2d", 0.5, 0, 0.5]], "relaxed_in": "r²SCAN", "before_relaxation": {"source": "a calculated one from the Alexandria database", "space_group": "Immm", "cell": {"a": 4.512, "b": 6.309, "c": 22.261}, "sites": [["Ba", "2a", 0, 0, 0], ["Ba", "4i", 0, 0, 0.4016], ["Sr", "4i", 0, 0, 0.2034], ["Pt", "2d", 0.5, 0, 0.5]]}}, "values": {"formation_energy_eV_per_atom": null, "energy_above_hull_meV_per_atom": null, "cohesive_energy_eV_per_atom": 2.93, "band_gap_eV": 0.0, "states_at_fermi_level_per_eV_per_atom": 0.71, "unenhanced_sommerfeld_coefficient_mJ_per_K2_per_mol_of_atoms": 1.67, "density_g_per_cm3": 4.05, "volume_Å3_per_atom": 53.48, "magnetic_order": "antiferromagnetic", "kind_of_order_is_decided_in_this_method": true, "net_moment_μB_per_formula_unit": 0.0, "dimensions_of_bonding": 3, "is_polar": false, "nearest_neighbours_Å": {"Ba–Pt": 3.12, "Sr–Sr": 4.39}, "neighbours": {"Ba1": "2 Pt at 3.16 Å (180° apart), 10 Ba (8 at 4.44 and 2 at 4.49 Å) and 2 Sr at 4.62 Å", "Ba2": "2 Pt at 3.12 Å (92° apart), 7 Ba (1 at 4.34, 4 at 4.44 and 2 at 4.49 Å) and 5 Sr (1 at 4.51 and 4 at 4.59 Å)", "Sr": "6 Sr (4 at 4.39 and 2 at 4.49 Å) and 6 Ba (1 at 4.51, 4 at 4.59 and 1 at 4.62 Å) [cuboctahedron]", "Pt": "6 Ba (4 at 3.12 and 2 at 3.16 Å) [octahedron]"}, "lowest_mixture_of_other_formulas": null, "energy_above_that_mixture_meV_per_atom": null}, "notes_on_the_results": {"notes": ["The hull is built from a list of measured and predicted phases of these elements, in the same method. Most of those were relaxed by a learned potential and then loosely by DFT, which in a few left the potential's cell as it was. Unlike the crystal, the competing phases and elements weren't searched for opposed orders of spins that no one atom holds, which could lower some of them.", "The formation energy is relative to bcc Ba, fcc Sr (ferromagnetic in r²SCAN, unlike the real metal; the moments lower that metal by about 8 meV per Sr atom) and fcc Pt. The magnetic state that is counted for Sr and Ba may not be the lowest in this method, and a lower one would raise the formation energy.", "Each spin is spread over several atoms or lies between them. The spin density's absolute value adds up to 1.94 μB per formula unit, and the moments within atomic spheres, without their signs, to 0.03. The state that counts as parallel spins has a net moment of 0.66 μB per formula unit, though part of that state's own spin density is opposed, so that its absolute value adds up to 1.01. DFT often gives a metal weak moments that the real one lacks, so this one's may not be real.", "In its magnetic order, a distortion shifts atoms by up to 0.01 Å, which is averaged out in the structure that is given.", "Its bands and formation energy have no values with spin–orbit coupling, since the run with it ended with other moments than the run without, which may or may not be the coupling's doing. Those runs have no gap, with the coupling or without it."]}, "run_times": {"relaxation_and_ground_state": ["The learned potential PET-MAD, first guess at the structure, which DFT may not use (6 atoms): 17 s on 4 vCPUs (Intel Xeon).", "r²SCAN single point, 5 runs (6 atoms): from 10 s (120 k-points, light settings) to 76 s (120 k-points, spin-polarised, light settings) on 4 vCPUs (AMD EPYC), summing to 2.5 min.", "r²SCAN single point, 4 runs (12 atoms, 60 k-points, spin-polarised, light settings): 25 to 53 s each on 16 vCPUs (AMD EPYC), summing to 2.4 min.", "r²SCAN relaxation, 3 runs (6 atoms): from 15 s (336 k-points, 4 steps) to 43 s (336 k-points, spin-polarised, 4 steps) on 16 vCPUs (AMD EPYC), summing to 81 s.", "r²SCAN single point, 17 runs (spin-polarised): from 16 s (6 atoms, 72 k-points, light settings) to 28 min (12 atoms, 240 k-points) on 4 vCPUs (Intel Xeon), summing to 53 min.", "r²SCAN relaxation (12 atoms, 240 k-points, spin-polarised, 4 steps): 1.8 min on 16 vCPUs (Intel Xeon).", "r²SCAN single point with band energies (12 atoms, 240 k-points, bands at 130 k-points, spin-polarised): 4.9 min on 16 vCPUs (Intel Xeon).", "r²SCAN single point with density of states (12 atoms, 48 k-points, 384-point k-mesh for the density of states, spin-polarised): 2.9 min on 4 vCPUs (Intel Xeon).", "r²SCAN+SOC single point with density of states (12 atoms, 48 k-points, 384-point k-mesh for the density of states): 22 min on 16 vCPUs (Intel Xeon).", "Together these used 13 vCPU-hours."]}}